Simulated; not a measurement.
{"formula": "Mg2CrN3", "space_group": "Cmc2_1", "property": "band gap", "method": {"name": "HSE06, without phonons or spin–orbit coupling", "program": "dft", "known_error": "In our tests on 44 magnetic insulators of 3d metals, HSE06 missed the measured gap, mostly an edge of absorption, by 0.7 eV on average, and was usually too wide."}, "notes": ["The least direct gap is taken within one spin.", "HSE06's band edges were sought on its k-mesh, at points where the ground state's bands lie at or near their edges, and where its own levels pointed to a narrower gap. So a place that symmetry doesn't fix is usually taken from those bands, and is only rough.", "HSE06 can open a false gap in a magnetic chalcogenide, pnictide or intermetallic compound of V, Cr, Fe, Co or Ni that is really a metal, or make a real gap far too wide: in one of our tests three times the measured one.", "Coordinates of k are in the reciprocal axes of the conventional cell.", "The remaining notes are on the crystal's structure and ground state.", "r²SCAN can choose the wrong magnetic order, or give one to a crystal that really has none."], "caution": "The crystal's structure or ground state is in some doubt; see the notes after the results.", "values": {"band_gap_eV": 1.72, "gap_type": "indirect, but nearly direct", "valence_top_at": "near k = (0, 0.29, 0)", "conduction_bottom_at": "near k = (0, 0.4, 0)", "least_direct_gap_eV": 1.75, "least_direct_gap_at": "near k = (0, 0.37, 0)"}, "structure": {"cell": {"a": 9.978, "b": 5.821, "c": 4.83}, "sites": [["Mg", "8b", 0.1625, 0.17, 0], ["Cr", "4a", 0, 0.3279, 0.4841], ["N", "4a", 0, 0.3716, 0.1079], ["N", "8b", 0.1492, 0.1844, 0.555]], "relaxed_in": "r²SCAN", "starting_structure": "a calculated one from the Materials Project"}, "ground_state": {"method": "r²SCAN", "program": "dft", "energy_above_hull_meV_per_atom": 26, "band_gap_eV": 0.26, "magnetic_order": "ferromagnetic"}, "notes_on_the_results": {"notes": ["At their nearest, the two edges' k-points lie 0.12 Å⁻¹ apart.", "Both edges belong to the majority spin.", "The remaining notes are on the crystal's structure and ground state.", "Calculated moments can open a gap as narrow as this crystal's in one that is really a metal, as r²SCAN's do in TaSe₂, though a real gap may also be wider."]}, "run_times": {"this_property": ["HSE06 single point with band energies (12 atoms, 75 k-points, bands at 7 k-points, spin-polarised): 42 s on 16 vCPUs (AMD EPYC)."]}}